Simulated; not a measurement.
{"formula": "Sc2IrSi2", "space_group": "P4/mbm", "property": "electric field gradients and quadrupole couplings", "method": {"name": "r²SCAN", "program": "dft", "known_error": "These runs use's own PAW data, which differ from the ground state's."}, "notes": ["The gradients are for atoms at rest. Vzz is the tensor's principal value of largest size. A coupling is the size of eQVzz/h, for the isotope's tabulated quadrupole moment Q (Stone, IAEA, INDC(NDS)-0833, 2021).", "Spin–orbit coupling is left out, which can move the gradients at and beside Ir. In our tests it moved some heavy elements' by next to nothing, and Bi's in Bi₂Se₃ by over half."], "caution": "Some of these results are doubtful; see the notes after them.", "values": {"sites": {"Sc": {"Vzz_1e21_V_per_m2": -0.84, "asymmetry": 0.87, "isotope": "45Sc", "quadrupole_coupling_size_MHz": 4.46, "highest_NQR_line_MHz": 0.879}, "Ir": {"Vzz_1e21_V_per_m2": 5.86, "asymmetry": 0.0, "Vzz_axis": "along c", "isotope": "191Ir", "quadrupole_coupling_size_MHz": 116, "highest_NQR_line_MHz": 57.8}, "Si": {"Vzz_1e21_V_per_m2": 2.13, "asymmetry": 0.27}}}, "structure": {"cell": {"a": 6.287, "c": 4.17}, "sites": [["Sc", "4g", 0.1728, 0.6728, 0], ["Ir", "2b", 0, 0, 0.5], ["Si", "4h", 0.3654, 0.8654, 0.5]], "relaxed_in": "r²SCAN", "starting_structure": "a calculated one from the Open Quantum Materials Database"}, "ground_state": {"method": "r²SCAN", "program": "dft", "energy_above_hull_meV_per_atom": 12, "magnetic_order": "none"}, "notes_on_the_results": {"notes": ["By Löwdin's projections in the DFT code, Ir's d orbitals hold 8.10 electrons, and dxy + dx²−y² − (dxz + dyz)/2 − dz² is −0.31, with z along the axis of Vzz. These counts move charge from anions to cations, so they compare only between sites with like neighbours, and to about 0.03 electron. A positive imbalance makes Vzz more positive, but uneven p orbitals, which aren't counted, often outweigh it.", "The gradient at Ir is less sure than the known error says.", "At Sc and Si, a coarser mesh of k-points may change the gradient by up to a quarter, or by 0.04 × 10²¹ V/m² where it is small.", "Where the asymmetry is near 1, Vzz's sign and axis say little.", "The remaining notes are on the crystal's structure and ground state.", "Learned potentials relaxed some other structures of this formula and put them higher, and DFT didn't calculate them, so one may still be lower."]}, "run_times": {"this_property": ["r²SCAN single point with electric field gradients (10 atoms, 2,268 k-points): 51 s on 4 vCPUs (Intel Xeon).", "r²SCAN single point with electric field gradients on a coarser k-mesh as a check (10 atoms, 1,078 k-points): 34 s on 4 vCPUs (Intel Xeon).", "r²SCAN single point (10 atoms, 512 k-points): 19 s on 4 vCPUs (AMD EPYC).", "Together these used 6.9 vCPU-minutes."]}}